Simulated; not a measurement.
{"formula": "Sc2Fe2Al", "space_group": "Immm", "property": "relaxed structure and formation energy", "method": {"name": "r²SCAN", "program": "dft", "known_error": "On magnetic metals in our tests, it missed measured formation enthalpies by 0.08 eV per atom and volumes by 2% on average. Its competing phases and elements may have used any of our builds. Put on one zero, their energies agreed within 0.13 meV per atom in nine of ten, but about one magnetic run in fifty ended in another state."}, "notes": ["A learned potential took the relaxation's first steps, and DFT finished it. No distortion of lower symmetry was looked for, except any that an order of spins or orbitals brings, so the crystal may be unstable against one.", "The hull is built from a list of measured and predicted phases of these elements, in the same method. Most of those were relaxed by a learned potential and then loosely by DFT, which in a few left the potential's cell as it was.", "In our tests the cohesive energies of 22 transition metals missed by 0.4 eV per atom on average, and a compound carries its elements' errors in proportion.", "The states at the Fermi level are averaged over about 0.1 eV.", "The formation energy is relative to hcp Sc (ferromagnetic in r²SCAN, unlike the real metal; the moments lower that metal by about 40 meV per Sc atom), ferromagnetic bcc Fe and fcc Al.", "Our list of phases has no other structure of this formula, so none was compared.", "r²SCAN puts the magnetic metals Cr, Fe and Co too low in energy beside many of their compounds, so one that has been made can seem unstable, most of all where that element is among its competing phases. In our tests, the formation energies of CoSb, Co₂P, Zr₂Co, HfCo₂, FeGe, FeSi and Cr₃Si lay about 0.1 to 0.2 eV per atom above measured ones, but those of Pt's alloys with Cr or Fe (CrPt₃, FePt, FePt₃ and Fe₃Pt) lay about as far below.", "r²SCAN can give a metal moments that are too large, or that the real one lacks, and can choose the wrong order."], "structure": {"cell": {"a": 4.187, "b": 5.133, "c": 7.882}, "sites": [["Sc", "4i", 0, 0, 0.3047], ["Fe", "4g", 0, 0.2666, 0], ["Al", "2b", 0, 0.5, 0.5]], "relaxed_in": "r²SCAN", "before_relaxation": {"source": "a calculated one from the Alexandria database", "space_group": "Immm", "cell": {"a": 4.004, "b": 5.191, "c": 7.814}, "sites": [["Sc", "4i", 0, 0, 0.2966], ["Fe", "4g", 0, 0.2847, 0], ["Al", "2b", 0, 0.5, 0.5]]}}, "values": {"formation_energy_eV_per_atom": -0.156, "energy_above_hull_meV_per_atom": 133, "cohesive_energy_eV_per_atom": 4.35, "band_gap_eV": 0.0, "states_at_fermi_level_per_eV_per_atom": 0.65, "unenhanced_sommerfeld_coefficient_mJ_per_K2_per_mol_of_atoms": 1.54, "density_g_per_cm3": 4.48, "volume_Å3_per_atom": 16.94, "magnetic_order": "antiferromagnetic", "kind_of_order_is_decided_in_this_method": true, "net_moment_μB_per_formula_unit": 0.0, "dimensions_of_bonding": 3, "is_polar": false, "nearest_neighbours_Å": {"Fe–Fe": 2.4, "Fe–Al": 2.5, "Sc–Fe": 2.76}, "neighbours": {"Sc": "6 Fe (2 at 2.76 and 4 at 2.86 Å), 4 Al (2 at 2.99 and 2 at 3.19 Å) and 5 Sc (1 at 3.08 and 4 at 3.42 Å)", "Fe": "2 Fe at 2.40 and 2.74 Å, 2 Al at 2.50 Å and 6 Sc (2 at 2.76 and 4 at 2.86 Å)", "Al": "4 Fe at 2.50 Å and 8 Sc (4 at 2.99 and 4 at 3.19 Å) [distorted icosahedron]"}, "lowest_mixture_of_other_formulas": [{"formula": "ScFe2", "space_group": "Fd-3m", "share_of_atoms": 0.457, "formation_energy_eV_per_atom": -0.164, "structure_is_from": "the Materials Project"}, {"formula": "Sc6Fe5Al7", "space_group": "P6_3/mcm", "share_of_atoms": 0.343, "formation_energy_eV_per_atom": -0.405, "structure_is_by_analogy": true}, {"formula": "Sc2Al", "space_group": "P6_3/mmc", "share_of_atoms": 0.2, "formation_energy_eV_per_atom": -0.376, "structure_is_from": "the Materials Project"}], "energy_above_that_mixture_meV_per_atom": 133}, "run_times": {"relaxation_and_ground_state": ["The learned potential PET-OMat, first guess at the structure, which DFT may not use (5 atoms): 9 s on 4 vCPUs (AMD EPYC).", "r²SCAN single point, 12 runs: from 7 s (5 atoms, 432 k-points, light settings) to 29 s (5 atoms, 1,080 k-points, spin-polarised) on 4 vCPUs (Intel Xeon), summing to 3.2 min.", "r²SCAN single point, 8 runs (10 atoms, spin-polarised): from 4 s (240 k-points, light settings) to 16 s (540 k-points) on 16 vCPUs, summing to 76 s.", "r²SCAN relaxation, 3 runs (spin-polarised): from 12 s (10 atoms, 240 k-points, 6 steps) to 38 s (10 atoms, 240 k-points, 7 steps) on 16 vCPUs, summing to 68 s.", "r²SCAN single point, 2 runs (5 atoms, spin-polarised, light settings): 21 s (432 k-points) and 26 s (384 k-points) on 4 vCPUs (Intel Xeon).", "r²SCAN single point with band energies (10 atoms, 540 k-points, bands at 240 k-points, spin-polarised): 25 s on 16 vCPUs (AMD EPYC).", "Together these used 62 vCPU-minutes."]}}